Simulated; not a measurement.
{"material": "amorphous SiO₂/largely crystalline HfO₂ with an oxide layer of 75% Ca and 25% Li", "family": "dipole layers between amorphous silica and largely crystalline hafnia", "design": {"dopant": "Ca", "codopant": "Li", "share": 25}, "added_cations_1e14_per_cm2": {"Ca": 5.44, "Li": 1.81}, "method": "Learned potentials made this structure. NEP89 quenched the two films, and PET-MAD relaxed them, and then, with every mass set to 25 u, melted the middle of the stack at 5000 K, held it at 3200 K for 4.5 ps, cooled it to 1400 K in 9 ps and then to 100 K, and relaxed it. r²SCAN at 500 eV (PAW, Γ point, dipole correction) then relaxed it for up to 12 steps, towards 0.12 eV/Å. Atoms tagged 0 stayed where the potentials put them, and those tagged 2 moved as one body. The undoped stacks' and crystalline oxides' values were calculated beforehand in the DFT code, with the same PAW files. A threshold shift is the vacuum step of a blank, which is the same stack with a layer of HfO₂, less this stack's.", "check_against_measurements": "This method missed its check: for six elements, differences between mean shifts were 0.32 V off, where 0.25 was allowed and predicting no change gives 0.44. That supports a large change's direction, and not its size. The other quantities are unchecked. No measured shift was compared for Ca. No measured shift was compared for Li.", "limits": "There is no silicon channel, gate metal or fixed charge, and the layer was put at the interface by hand. The potentials have no explicit long-range electrostatics. PET-MAD's energies favour large dipoles more than r²SCAN's do, so it probably exaggerates differences between layers. The slab's free faces can set its gap. The melt's height is fixed by an assumed volume for each oxide, which the added thickness mostly repeats.", "note": "This is one small glass. Its step scatters from glass to glass by 0.6 to 1.2 V, depending on the layer, so only the mean of many is a prediction. A state's shares are as the DFT code divides it among the atoms, and another division would give other shares.", "zero_of_the_shifts": "The blank only adds HfO₂ to HfO₂, which should shift nothing, yet its vacuum step lies 0.26 ± 0.05 V from that of the stack with no layer, for an unknown cause. So the zero of these shifts is unsure by about that much, and those from the blank were mostly more negative than the measured ones.", "threshold_shift_of_all_cells_V": {"mean": -0.834, "standard_error": 0.082, "cells": 124, "mean_from_the_stack_with_no_layer": -0.563}, "r2SCAN": {"vacuum_step_hafnia_less_silica_eV": -0.999, "slab_gap_eV": 4.29, "highest_filled_state_shares": {"Si": 0.0, "O": 0.94, "Hf": 0.04, "Ca": 0.02, "Li": 0.0}, "lowest_empty_state_shares": {"Si": 0.01, "O": 0.49, "Hf": 0.46, "Ca": 0.04, "Li": 0.0}, "threshold_shift_V": -1.023, "largest_force_left_eV_per_angstrom": 0.112, "dopants": {"Ca": {"effective_coordination_number": 4.86, "oxygen_bond_angstrom": 2.329, "share_of_its_oxygens_on_Si": 0.29, "share_of_its_oxygens_on_Hf": 0.83}, "Li": {"effective_coordination_number": 3.14, "oxygen_bond_angstrom": 1.968, "share_of_its_oxygens_on_Si": 0.5, "share_of_its_oxygens_on_Hf": 0.83}}, "Si_O_Si_bridges": 42, "oxygens_on_one_Si": 11, "O_O_bonds": 0}, "structure_from_the_learned_potentials": {"cell_angstrom": [10.5, 10.5, 28.0], "elements": "Si O Si O Si O Si Si O O O Si O Si O O O Si O O O O Si O Si O O O O Si O O O O O O Si Si Si Si Si O O O O O Si O O O O O O O O O Si O O O Si Si O O O Si O Si O O Si Si O O Hf Hf O O Hf O Hf O O O O Hf Hf O Hf O Hf O O Hf O O O O O Hf O Hf O O O O Hf O O O O Hf O O Hf O O Hf Hf O O Hf O Hf Hf O Hf O O O Hf O O O Hf O O O O O O Hf Hf O Ca O Ca O O Ca O Ca O Li Li Ca Ca O O", "tags": "010100001111110111111101100110010010111010000111100000100001010011010010121221122121122112221112211121211111221211112211122212121221221222121222111111111111111", "positions_angstrom": [[3.743, 9.258, 7.14], [4.314, 3.937, 10.814], [0.996, 9.025, 6.299], [3.812, 1.309, 10.469], [5.669, 6.847, 7.306], [3.729, 0.395, 7.354], [1.188, 6.043, 5.979], [9.689, 3.949, 5.748], [9.221, 9.016, 12.403], [5.962, 8.217, 15.297], [9.137, 4.007, 12.345], [8.682, 1.351, 9.217], [1.256, 7.416, 9.934], [1.389, 3.853, 10.504], [6.398, 7.084, 8.731], [7.707, 7.001, 13.202], [1.765, 7.66, 12.506], [9.319, 3.699, 13.958], [0.129, 4.555, 9.809], [8.91, 0.209, 10.358], [5.545, 1.879, 14.161], [1.238, 2.666, 11.524], [3.985, 4.706, 6.101], [10.285, 0.856, 12.416], [6.925, 2.052, 13.352], [5.349, 4.508, 5.175], [6.988, 3.467, 7.008], [8.663, 2.748, 10.045], [7.614, 0.634, 12.794], [10.188, 5.199, 8.414], [9.614, 4.097, 7.375], [4.514, 9.35, 11.397], [8.946, 6.193, 8.698], [3.477, 3.138, 6.339], [2.005, 5.243, 11.334], [4.702, 2.614, 8.421], [3.674, 4.79, 12.055], [8.714, 7.494, 12.087], [3.858, 2.759, 9.791], [4.295, 1.884, 7.036], [8.006, 3.721, 11.192], [2.595, 9.152, 5.991], [4.532, 5.652, 7.351], [8.241, 4.316, 5.042], [0.747, 9.041, 7.909], [2.375, 3.326, 9.331], [1.106, 6.762, 11.405], [7.873, 7.612, 10.691], [10.045, 6.57, 11.782], [8.18, 1.117, 6.004], [0.695, 7.567, 5.632], [9.844, 1.242, 8.014], [0.072, 10.287, 5.81], [0.232, 5.026, 5.162], [1.953, 9.978, 10.269], [2.716, 5.594, 5.576], [6.854, 4.629, 5.857], [5.634, 1.477, 6.224], [7.288, 1.22, 8.415], [6.803, 2.963, 11.984], [9.772, 1.103, 6.362], [8.962, 0.079, 12.037], [5.046, 8.304, 6.804], [3.22, 8.6, 8.533], [7.414, 5.039, 10.437], [7.626, 6.44, 9.608], [6.85, 6.189, 6.367], [1.752, 8.761, 9.18], [0.929, 5.877, 7.59], [10.278, 2.436, 5.564], [3.372, 10.397, 11.175], [7.044, 1.832, 6.919], [9.333, 6.499, 17.13], [3.116, 3.162, 20.945], [1.444, 1.658, 13.419], [1.868, 6.654, 22.531], [5.971, 4.908, 22.955], [6.737, 9.848, 18.03], [3.037, 10.21, 18.801], [0.721, 4.905, 22.958], [1.868, 3.156, 22.531], [9.33, 8.309, 19.195], [8.366, 3.156, 20.945], [0.748, 7.445, 15.612], [4.04, 6.942, 17.118], [9.78, 8.404, 21.427], [7.118, 3.157, 22.532], [6.721, 6.983, 17.76], [5.661, 1.239, 17.749], [0.724, 8.405, 22.952], [4.53, 8.408, 21.427], [5.645, 10.158, 21.142], [7.393, 4.52, 18.433], [3.952, 3.516, 15.112], [2.742, 0.297, 12.621], [0.723, 1.407, 22.954], [8.365, 6.659, 20.945], [9.686, 1.372, 19.346], [0.147, 2.883, 14.408], [5.462, 8.412, 17.154], [3.164, 4.91, 22.903], [8.268, 6.333, 18.83], [0.394, 6.653, 21.142], [4.492, 1.292, 19.311], [4.311, 8.436, 19.269], [1.79, 8.644, 18.501], [8.575, 10.286, 18.705], [0.974, 10.472, 14.635], [0.396, 3.157, 21.141], [3.114, 10.156, 20.944], [1.926, 1.143, 18.184], [9.781, 4.904, 21.428], [4.0, 5.047, 19.231], [4.717, 2.808, 16.983], [1.544, 8.631, 14.219], [10.26, 3.451, 17.266], [8.415, 1.41, 22.903], [1.867, 10.155, 22.528], [0.159, 8.053, 17.469], [2.344, 4.396, 16.066], [4.331, 10.27, 17.079], [9.781, 1.407, 21.427], [5.972, 1.406, 22.957], [7.116, 6.657, 22.53], [8.876, 3.196, 18.741], [3.165, 8.407, 22.902], [3.008, 6.787, 18.795], [3.164, 1.408, 22.896], [9.818, 9.899, 17.187], [8.412, 4.908, 22.9], [4.53, 4.908, 21.428], [9.694, 4.95, 19.41], [8.416, 8.407, 22.903], [8.364, 10.158, 20.946], [0.484, 5.087, 16.349], [5.644, 3.157, 21.143], [3.115, 6.657, 20.945], [5.973, 8.409, 22.954], [3.382, 8.517, 14.623], [0.392, 10.156, 21.141], [7.587, 1.724, 18.002], [4.532, 1.407, 21.426], [7.118, 10.157, 22.532], [5.644, 6.659, 21.14], [5.499, 7.914, 12.777], [9.449, 5.044, 14.859], [7.44, 6.335, 15.272], [2.735, 1.824, 15.0], [7.998, 2.807, 14.343], [2.83, 3.146, 18.603], [3.207, 3.778, 13.215], [5.443, 5.018, 17.523], [1.278, 6.152, 17.957], [4.14, 6.742, 15.192], [0.682, 0.92, 10.73], [4.146, 0.107, 14.596], [0.549, 1.324, 16.441], [5.267, 5.029, 15.281], [4.388, 6.103, 12.456]]}, "structure_after_r2SCAN": {"cell_angstrom": [10.5, 10.5, 28.0], "elements": "Si O Si O Si O Si Si O O O Si O Si O O O Si O O O O Si O Si O O O O Si O O O O O O Si Si Si Si Si O O O O O Si O O O O O O O O O Si O O O Si Si O O O Si O Si O O Si Si O O Hf Hf O O Hf O Hf O O O O Hf Hf O Hf O Hf O O Hf O O O O O Hf O Hf O O O O Hf O O O O Hf O O Hf O O Hf Hf O O Hf O Hf Hf O Hf O O O Hf O O O Hf O O O O O O Hf Hf O Ca O Ca O O Ca O Ca O Li Li Ca Ca O O", "tags": "010100001111110111111101100110010010111010000111100000100001010011010010121221122121122112221112211121211111221211112211122212121221221222121222111111111111111", "positions_angstrom": [[3.743, 9.258, 7.14], [4.38, 4.082, 10.677], [0.996, 9.025, 6.299], [3.756, 1.454, 10.547], [5.669, 6.847, 7.306], [3.729, 0.395, 7.354], [1.188, 6.043, 5.979], [9.689, 3.949, 5.748], [9.271, 9.097, 12.38], [6.075, 8.486, 15.192], [9.18, 4.1, 12.282], [8.679, 1.394, 9.21], [1.23, 7.48, 9.918], [1.428, 3.941, 10.485], [6.398, 7.084, 8.731], [7.708, 7.112, 13.12], [1.84, 7.74, 12.455], [9.381, 3.867, 13.901], [0.132, 4.588, 9.817], [8.917, 0.287, 10.374], [5.658, 2.01, 14.204], [1.303, 2.76, 11.512], [3.985, 4.706, 6.101], [10.343, 0.932, 12.393], [7.017, 2.163, 13.366], [5.349, 4.508, 5.175], [6.988, 3.467, 7.008], [8.655, 2.816, 9.996], [7.69, 0.728, 12.841], [10.188, 5.199, 8.414], [9.614, 4.097, 7.375], [4.581, 9.507, 11.308], [8.946, 6.193, 8.698], [3.477, 3.138, 6.339], [2.05, 5.342, 11.272], [4.702, 2.614, 8.421], [3.781, 4.979, 11.903], [8.758, 7.582, 12.042], [3.86, 2.85, 9.768], [4.295, 1.884, 7.036], [8.028, 3.79, 11.162], [2.595, 9.152, 5.991], [4.532, 5.652, 7.351], [8.241, 4.316, 5.042], [0.747, 9.041, 7.909], [2.382, 3.407, 9.292], [1.139, 6.837, 11.391], [7.963, 7.692, 10.621], [10.089, 6.641, 11.8], [8.18, 1.117, 6.004], [0.695, 7.567, 5.632], [9.844, 1.242, 8.014], [0.072, 10.287, 5.81], [0.232, 5.026, 5.162], [1.973, 10.056, 10.217], [2.716, 5.594, 5.576], [6.854, 4.629, 5.857], [5.634, 1.477, 6.224], [7.288, 1.22, 8.415], [6.846, 3.026, 11.978], [9.772, 1.103, 6.362], [9.008, 0.164, 12.043], [5.046, 8.304, 6.804], [3.22, 8.6, 8.533], [7.405, 5.107, 10.447], [7.642, 6.486, 9.602], [6.85, 6.189, 6.367], [1.758, 8.805, 9.172], [0.929, 5.877, 7.59], [10.278, 2.436, 5.564], [3.369, 10.481, 11.149], [7.044, 1.832, 6.919], [9.427, 6.828, 16.98], [3.221, 3.478, 20.806], [1.49, 1.784, 13.391], [1.972, 6.97, 22.393], [6.075, 5.225, 22.817], [6.836, 10.156, 17.854], [3.154, 10.509, 18.675], [0.825, 5.221, 22.819], [1.972, 3.473, 22.393], [9.454, 8.619, 19.058], [8.47, 3.472, 20.807], [0.837, 7.729, 15.465], [4.143, 7.214, 17.007], [9.884, 8.72, 21.289], [7.222, 3.473, 22.393], [6.82, 7.274, 17.651], [5.75, 1.533, 17.578], [0.828, 8.721, 22.813], [4.634, 8.725, 21.288], [5.749, 10.474, 21.003], [7.526, 4.838, 18.245], [4.021, 3.79, 15.011], [2.681, 0.255, 12.611], [0.827, 1.723, 22.816], [8.469, 6.976, 20.806], [9.793, 1.683, 19.199], [0.209, 3.04, 14.316], [5.566, 8.691, 17.039], [3.268, 5.226, 22.765], [8.388, 6.65, 18.699], [0.498, 6.969, 21.003], [4.627, 1.586, 19.168], [4.415, 8.743, 19.136], [1.908, 8.955, 18.32], [8.654, 10.604, 18.579], [1.056, 10.678, 14.674], [0.5, 3.473, 21.003], [3.219, 10.472, 20.805], [2.04, 1.447, 18.101], [9.885, 5.221, 21.29], [4.1, 5.357, 19.107], [4.771, 3.121, 16.886], [1.668, 8.888, 14.07], [10.385, 3.764, 17.154], [8.519, 1.726, 22.764], [1.971, 10.471, 22.39], [0.253, 8.392, 17.315], [2.411, 4.713, 15.876], [4.415, 10.548, 16.944], [9.885, 1.723, 21.289], [6.077, 1.723, 22.818], [7.221, 6.974, 22.392], [8.981, 3.51, 18.606], [3.269, 8.723, 22.763], [3.099, 7.097, 18.665], [3.269, 1.725, 22.758], [9.882, 10.212, 17.062], [8.516, 5.224, 22.761], [4.634, 5.224, 21.29], [9.796, 5.264, 19.275], [8.52, 8.724, 22.765], [8.469, 10.474, 20.808], [0.573, 5.414, 16.232], [5.748, 3.473, 21.004], [3.22, 6.973, 20.806], [6.078, 8.726, 22.816], [3.487, 8.7, 14.52], [0.496, 10.472, 21.003], [7.659, 2.025, 17.925], [4.637, 1.723, 21.287], [7.223, 10.473, 22.394], [5.748, 6.975, 21.002], [5.541, 8.105, 12.75], [9.522, 5.241, 14.756], [7.559, 6.601, 15.225], [2.827, 2.066, 14.889], [8.081, 2.966, 14.326], [2.932, 3.446, 18.515], [3.38, 3.989, 13.092], [5.539, 5.3, 17.408], [1.365, 6.467, 17.829], [4.195, 6.97, 15.137], [0.708, 1.015, 10.701], [4.212, 0.31, 14.574], [0.625, 1.619, 16.402], [5.324, 5.301, 15.154], [4.468, 6.326, 12.202]]}, "run_times": ["melt and quench of 2 cells with the learned potential PET-MAD, 64 runs (159 atoms): 1,928 to 5,851 s each on 4 vCPUs (AMD EPYC, Intel Xeon).", "r²SCAN relaxation, 124 runs (159 atoms): 124 to 1,254 s each on 16 vCPUs (AMD EPYC, Intel Xeon).", "HSE06 single point, 4 runs (159 atoms): 362 to 1,818 s each on 16 vCPUs (AMD EPYC, Intel Xeon)."]}